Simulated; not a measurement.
{"material": "amorphous C₅₈H₄₂ at 2.043 g/cm³", "family": "covalent amorphous films", "design": {"base": "C", "second": "H", "second_percent": 42, "third": null, "third_percent": 0, "fourth": null, "fourth_percent": 0, "packing": 83}, "nominal_atomic_percent": {"C": 58.0, "H": 42.0}, "method": "One cell of this glass, which learned potentials quenched from the melt and DFT then relaxed. One cell's values scatter about the glass's. Springs hindered gas molecules from forming while it was hot, and where there is Si they also hinder any O from bonding to C or H. The density is an input. So fast a quench leaves far more dangling bonds than a real film has, and the composition may really crystallise or unmix. VASP then calculated the cells in r²SCAN+rVV10 at one k-point, without spin. A cell counts as relaxed if no force is over 0.15 eV/Å. A learned potential proposes how the ions follow a strain or a field, and directions in which it slides are pinned. That can leave one cell's modulus a fifth too high. The moduli are Voigt's averages, an upper bound. Neighbours are counted within 0.4 Å of the sum of their covalent radii but not across four-membered rings, and their means are over the atoms other than hydrogen. The mean bond length averages each kind of bond's median, and leaves out bonds to hydrogen. The formation energy is from the elements' crystals and molecules, whose runs had their own cutoff and k-meshes, with no correction. The electrons' responses are plain r²SCAN's. The spectrum is of independent electrons on a finer mesh, with the empty bands raised by HSE06's shift. The index is at 633 nm, from ε∞ in a finite field, with that spectrum's dispersion. A defect's absorption can pull a cell's index below √ε∞.", "check_against_measurements": {"summary": "Against measurements on deposited films, at their measured densities, this method's mean error, and its root-mean-square error in a change, were: Young's modulus 15% high and 31% (9 cases, and 4 with no value); index 31% high and 76% (10 cases, and 7 with no value); dielectric constant κ 4% low and 23% (13 cases, and 1 with no value). Over amorphous materials of all sorts, they were 1% high and 2% for 50 bond lengths, and 1% high and 13% for 53 coordination numbers. The index did no better than predicting no change. No formation energy or thermal conductivity was compared.", "properties": {"Young's modulus": {"bar": "missed, with an error in a change of 31%, against a bar of 22% and 143% for predicting no change", "least_change_taken_as_resolved": "37%"}, "dielectric constant κ": {"bar": "missed, with an error in a change of 23%, against a bar of 15% and 40% for predicting no change", "least_change_taken_as_resolved": "27%"}, "mean bond length": {"bar": "missed, with an error in a change of 2.7% among films, against a bar of 2% and 22% for predicting no change", "least_change_taken_as_resolved": "4%"}, "mean coordination number": {"bar": "missed, with an error in a change of 13% (15% among films), against a bar of 10% and 69% for predicting no change", "least_change_taken_as_resolved": "17%"}}, "failed": {"refractive index": "an error in a change of 76%, against a bar of 3.5% and 18% for predicting no change"}}, "atoms_in_the_cell": {"C": 83, "H": 60}, "density_g_per_cm3": 2.043, "youngs_modulus_gpa": 171.438, "mean_coordination": 3.422, "mean_bond_length_angstrom": 1.468, "formation_energy_ev_per_atom": 0.18, "pressure_gpa": 15.413, "bulk_modulus_gpa": 156.309, "shear_modulus_gpa": 65.076, "hse06_gap_between_levels_at_gamma_ev": 0.345, "failures": ["It gave no response to a field. Its ε∞ was very uneven or far too large, as a level in the gap can make it, and is left out."], "structure_from_the_learned_potential": {"cubic_cell_side_angstrom": 9.508, "positions_angstrom": {"C": [[3.881, 7.931, 5.342], [4.853, 7.745, 0.243], [0.845, 4.59, 9.272], [0.626, 1.949, 3.305], [8.349, 4.116, 3.033], [2.412, 6.202, 0.888], [1.379, 8.356, 1.49], [1.477, 7.163, 5.609], [3.464, 9.167, 8.247], [6.759, 0.113, 3.498], [5.998, 7.16, 6.126], [8.071, 7.539, 0.04], [0.723, 3.082, 4.166], [0.06, 8.683, 7.912], [0.049, 9.502, 6.822], [8.21, 0.422, 6.389], [1.868, 4.256, 8.206], [5.151, 4.505, 1.223], [6.65, 2.367, 2.252], [4.582, 8.801, 4.451], [9.016, 1.376, 1.213], [4.548, 4.715, 3.653], [5.95, 8.7, 4.312], [7.668, 2.53, 7.496], [5.608, 2.379, 0.119], [6.807, 6.486, 7.011], [0.137, 5.41, 4.789], [4.19, 7.921, 8.566], [4.615, 7.271, 6.301], [2.332, 3.745, 1.471], [7.861, 1.366, 0.412], [3.282, 3.148, 0.462], [5.47, 6.545, 2.273], [8.001, 5.958, 6.601], [4.886, 5.174, 2.37], [1.688, 0.324, 1.806], [7.661, 0.403, 8.829], [8.689, 8.067, 3.684], [6.632, 7.7, 4.997], [7.874, 2.694, 2.987], [4.839, 2.201, 7.337], [1.595, 0.973, 3.143], [2.46, 8.076, 5.457], [8.468, 8.643, 8.771], [6.068, 5.369, 0.389], [7.599, 5.194, 0.778], [1.233, 2.018, 6.244], [5.194, 1.429, 8.548], [5.531, 6.682, 0.809], [0.855, 1.032, 0.819], [2.281, 7.255, 1.99], [7.931, 7.27, 4.653], [1.39, 5.898, 5.023], [5.97, 1.001, 2.579], [9.415, 4.198, 4.043], [8.083, 5.155, 2.21], [3.859, 0.857, 9.048], [2.983, 3.305, 8.48], [8.709, 5.068, 7.503], [4.008, 6.837, 7.589], [6.816, 2.184, 0.796], [5.246, 1.733, 6.011], [5.351, 4.4, 5.866], [4.027, 3.287, 7.463], [1.75, 2.954, 5.189], [3.862, 0.27, 3.746], [5.505, 4.916, 4.583], [4.561, 1.306, 2.986], [1.381, 1.608, 9.258], [2.8, 1.953, 9.144], [9.02, 1.964, 2.451], [7.747, 8.749, 2.748], [1.548, 4.971, 1.047], [1.104, 0.548, 6.043], [6.293, 0.459, 8.166], [8.486, 6.193, 5.307], [4.705, 3.267, 0.672], [7.469, 1.076, 7.49], [4.146, 4.245, 6.439], [2.555, 0.506, 4.085], [9.481, 5.685, 8.669], [8.438, 6.229, 0.049], [2.029, 9.431, 5.296]], "H": [[6.862, 3.083, 7.966], [9.439, 7.458, 3.197], [5.912, 0.438, 1.646], [1.493, 8.349, 0.413], [4.898, 7.305, 2.782], [0.298, 2.422, 6.604], [0.213, 3.728, 9.497], [0.333, 8.135, 1.621], [8.295, 1.096, 5.542], [7.838, 4.207, 0.377], [0.525, 7.572, 5.894], [7.687, 9.038, 6.069], [2.354, 5.194, 7.962], [4.044, 0.547, 0.565], [2.736, 0.406, 1.533], [7.744, 2.445, 4.046], [3.244, 7.689, 2.233], [5.933, 3.129, 2.488], [7.161, 8.008, 2.241], [0.934, 8.091, 8.112], [0.626, 6.456, 8.282], [8.58, 6.068, 2.493], [2.255, 5.461, 4.547], [4.449, 1.977, 5.327], [6.45, 6.299, 7.993], [3.57, 9.403, 7.187], [8.568, 2.757, 8.056], [3.435, 5.874, 0.782], [7.967, 4.462, 7.984], [0.81, 5.151, 1.82], [1.918, 6.807, 2.913], [2.865, 3.94, 2.386], [1.929, 3.893, 5.669], [9.339, 4.417, 6.913], [9.271, 8.828, 4.221], [2.39, 9.009, 8.36], [6.226, 4.041, 6.367], [8.28, 9.297, 2.0], [5.976, 5.077, 8.861], [2.186, 6.694, 9.455], [5.377, 0.661, 6.036], [3.985, 1.642, 2.131], [4.576, 2.203, 3.611], [5.991, 9.024, 7.74], [7.194, 7.762, 0.613], [3.327, 4.845, 6.093], [7.315, 0.725, 4.203], [6.447, 6.5, 2.76], [6.47, 5.285, 4.282], [1.366, 3.976, 7.3], [0.703, 2.063, 8.564], [2.939, 6.712, 7.418], [2.699, 2.602, 4.787], [7.806, 2.915, 6.487], [3.695, 4.098, 3.893], [1.938, 2.064, 7.064], [1.606, 2.988, 1.713], [4.403, 5.895, 7.951], [6.159, 2.146, 5.581], [4.734, 8.544, 0.96]]}}, "structure_relaxed_by_dft": {"cubic_cell_side_angstrom": 9.508, "positions_angstrom": {"C": [[3.9, 7.901, 5.306], [4.848, 7.776, 0.268], [0.83, 4.585, 9.269], [0.62, 1.938, 3.336], [8.328, 4.115, 3.041], [2.388, 6.219, 0.865], [1.373, 8.367, 1.517], [1.501, 7.139, 5.605], [3.46, 9.18, 8.236], [6.783, 0.105, 3.479], [6.006, 7.186, 6.145], [8.052, 7.542, 0.033], [0.71, 3.088, 4.19], [0.085, 8.689, 7.932], [0.09, 9.507, 6.851], [8.264, 0.444, 6.366], [1.847, 4.254, 8.196], [5.151, 4.479, 1.248], [6.649, 2.363, 2.236], [4.61, 8.781, 4.425], [9.001, 1.365, 1.23], [4.603, 4.659, 3.7], [5.973, 8.711, 4.314], [7.692, 2.529, 7.468], [5.603, 2.374, 0.097], [6.805, 6.498, 7.029], [0.138, 5.407, 4.798], [4.202, 7.949, 8.579], [4.612, 7.275, 6.302], [2.33, 3.769, 1.483], [7.849, 1.366, 0.391], [3.269, 3.164, 0.465], [5.442, 6.519, 2.304], [7.988, 5.948, 6.612], [4.901, 5.133, 2.4], [1.68, 0.336, 1.826], [7.653, 0.404, 8.795], [8.709, 8.051, 3.682], [6.656, 7.712, 5.02], [7.865, 2.693, 2.985], [4.853, 2.25, 7.306], [1.609, 1.005, 3.165], [2.473, 8.057, 5.416], [8.46, 8.636, 8.76], [6.013, 5.381, 0.397], [7.583, 5.206, 0.785], [1.243, 2.013, 6.241], [5.186, 1.437, 8.51], [5.485, 6.689, 0.839], [0.846, 1.041, 0.831], [2.299, 7.262, 1.981], [7.952, 7.284, 4.679], [1.4, 5.877, 5.017], [5.985, 0.987, 2.553], [9.399, 4.195, 4.05], [8.045, 5.16, 2.225], [3.85, 0.871, 9.028], [2.968, 3.307, 8.48], [8.674, 5.036, 7.514], [4.002, 6.862, 7.6], [6.825, 2.201, 0.763], [5.274, 1.757, 5.976], [5.36, 4.423, 5.926], [4.006, 3.307, 7.454], [1.759, 2.96, 5.203], [3.876, 0.256, 3.729], [5.554, 4.89, 4.627], [4.57, 1.293, 2.955], [1.373, 1.6, 9.262], [2.788, 1.961, 9.143], [9.006, 1.924, 2.471], [7.752, 8.705, 2.733], [1.532, 4.986, 1.042], [1.143, 0.546, 6.048], [6.287, 0.457, 8.122], [8.497, 6.195, 5.332], [4.701, 3.243, 0.673], [7.49, 1.07, 7.463], [4.128, 4.295, 6.456], [2.586, 0.512, 4.093], [9.458, 5.67, 8.659], [8.431, 6.228, 0.063], [2.064, 9.422, 5.305]], "H": [[6.873, 3.068, 7.931], [9.449, 7.41, 3.212], [5.928, 0.42, 1.62], [1.46, 8.373, 0.434], [4.855, 7.246, 2.847], [0.296, 2.406, 6.6], [0.202, 3.72, 9.506], [0.33, 8.133, 1.678], [8.389, 1.14, 5.537], [7.803, 4.219, 0.374], [0.549, 7.55, 5.9], [7.766, 9.063, 6.002], [2.324, 5.197, 7.938], [4.043, 0.555, 0.544], [2.725, 0.435, 1.542], [7.701, 2.446, 4.046], [3.272, 7.703, 2.182], [5.938, 3.119, 2.506], [7.153, 7.945, 2.261], [0.966, 8.104, 8.158], [0.592, 6.447, 8.262], [8.515, 6.087, 2.524], [2.256, 5.431, 4.525], [4.566, 2.133, 5.253], [6.433, 6.281, 8.001], [3.568, 9.397, 7.167], [8.583, 2.754, 8.042], [3.409, 5.897, 0.715], [7.921, 4.46, 8.016], [0.783, 5.173, 1.811], [1.97, 6.811, 2.92], [2.866, 3.982, 2.399], [1.947, 3.897, 5.688], [9.294, 4.375, 6.922], [9.301, 8.824, 4.199], [2.381, 8.998, 8.34], [6.209, 4.056, 6.473], [8.267, 9.229, 1.955], [5.922, 5.08, 8.865], [2.125, 6.721, 9.44], [5.224, 0.674, 5.997], [3.993, 1.616, 2.092], [4.586, 2.192, 3.578], [5.977, 9.025, 7.687], [7.173, 7.773, 0.604], [3.327, 4.913, 6.086], [7.359, 0.72, 4.167], [6.437, 6.493, 2.764], [6.504, 5.309, 4.336], [1.331, 3.954, 7.301], [0.691, 2.034, 8.549], [2.925, 6.75, 7.441], [2.705, 2.613, 4.783], [7.824, 2.919, 6.457], [3.751, 4.042, 3.948], [1.942, 2.058, 7.072], [1.609, 3.005, 1.733], [4.388, 5.917, 7.968], [6.269, 2.006, 5.608], [4.733, 8.58, 0.99]]}}, "run_times": ["melt and quenches on learned NEPs in LAMMPS, and an anneal on PET-MAD-S 1.6, 6 runs (142 to 143 atoms): 7,192 to 7,964 s each on 4 vCPUs (AMD EPYC, Intel Xeon).", "r²SCAN+rVV10 relaxation in VASP, 5 runs (143 atoms): 437 to 771 s each on 16 vCPUs (AMD EPYC, Intel Xeon).", "r²SCAN response to a field in VASP, with no result, 2 runs: 51 to 62 s each on 16 vCPUs (AMD EPYC).", "r²SCAN+rVV10 elastic constants in VASP, 5 runs (143 atoms): 839 to 1,818 s each on 16 vCPUs (AMD EPYC).", "HSE06 levels in VASP, 4 runs (143 atoms): 103 to 662 s each on 16 vCPUs (AMD EPYC, Intel Xeon).", "r²SCAN optical spectrum in VASP, 4 runs (143 atoms): 347 to 457 s each on 16 vCPUs (AMD EPYC).", "r²SCAN response to a field in VASP, 2 runs (143 atoms): 1,945 to 2,105 s each on 16 vCPUs (AMD EPYC).", "r²SCAN+rVV10 force constants in VASP, 2 runs (143 atoms): 652 to 724 s each on 16 vCPUs (AMD EPYC, Intel Xeon)."]}